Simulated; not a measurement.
{"formula": "HfCuAu", "space_group": "I4mm", "property": "plasma frequency and Fermi velocity", "method": {"name": "r²SCAN", "program": "The DFT code and BoltzTraP2 26.3.1", "known_error": "In our tests on 28 metals, its plasma frequencies missed the measured ones by 13% in the median and were mostly too high, most of all in the magnets Fe and FeSn, at 1.7 and 2.6 times the measured."}, "notes": ["BoltzTraP2 interpolated the bands from 338 irreducible k-points. The sums over the Fermi surface are at 300 K, without spin–orbit coupling. The plasma frequency is Drude's, unscreened. All electrons are taken to have one mean free path λ, which isn't calculated. Correlations that make electrons heavier are left out.", "These are the figures of the magnetic order that is given, and can change much with that order."], "caution": "The crystal's structure or ground state is in some doubt; see the notes after the results.", "structure": {"cell": {"a": 3.411, "c": 8.601}, "sites": [["Hf", "2a", 0, 0, 0], ["Cu", "2a", 0, 0, 0.3333], ["Au", "2a", 0, 0, 0.6774]], "relaxed_in": "r²SCAN", "starting_structure": "a calculated one, made by putting other elements into a structure from the Materials Project or the Crystallography Open Database and relaxing it with the learned potential PET-OMat"}, "values": {"plasma_frequency_eV": 3.37, "rms_fermi_velocity_1e5_m_per_s": 4.75, "resistivity_times_mean_free_path_1e-16_ohm_m2": 21.8, "lowest_plasma_frequency_eV": 2.86, "highest_plasma_frequency_eV": 3.59, "resistivity_times_mean_free_path_along_best_axis_1e-16_ohm_m2": 19.5, "resistivity_times_mean_free_path_along_worst_axis_1e-16_ohm_m2": 29.0, "spin_polarisation_of_current_percent": -2}, "ground_state": {"method": "r²SCAN", "program": "dft", "energy_above_hull_meV_per_atom": 64, "magnetic_order": "ferromagnetic", "kind_of_order_is_decided_in_this_method": false}, "notes_on_the_results": {"notes": ["The plasma frequency is 3.59 eV in the ab plane and 2.86 along c, with a root mean square of 3.37.", "The resistivity times λ is 19.5 × 10⁻¹⁶ Ω m² in the ab plane and 29.0 along c, with a harmonic mean of 21.8.", "The mean plasma frequency is 2.36 eV for the majority spin and 2.40 eV for the minority spin, which add in squares. In these sums the two spins have 0.19 and 0.13 states per eV and atom, with root-mean-square velocities of 4.30 and 5.35 × 10⁵ m/s. With one relaxation time, the current's spin polarisation is 2%, in favour of the minority spin.", "The remaining notes are on the crystal's structure and ground state.", "The magnetic order is undecided, since a rougher run with opposed spins, which are slight within the atomic spheres, ended near or below parallel spins and wasn't followed up. DFT often gives a metal weak moments that the real one lacks, so this one's may not be real."]}, "run_times": {"this_property": ["r²SCAN single point with band energies (3 atoms, 4,608 k-points, bands at 153 k-points, spin-polarised): 55 s on 4 vCPUs (AMD EPYC).", "r²SCAN single point with band energies, 2 runs (3 atoms, 4,608 k-points, spin-polarised): 17 s (bands at 338 k-points) and 22 s (bands at 320 k-points) on 16 vCPUs (AMD EPYC).", "BoltzTraP2, band interpolation and Boltzmann transport, 2 runs (3 atoms, 5 bands): 9 s (153 irreducible k-points) and 10 s (338 irreducible k-points) on 4 vCPUs (AMD EPYC).", "Together these used 15 vCPU-minutes."]}}